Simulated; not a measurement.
{"title": "A matched pair for the selective deposition of Ru: RuO₄, with Hthd as the inhibitor, on TiN(100) and on Si₃N₄", "precursor": "RuO₄ [ruthenium tetroxide]", "inhibitor": "Hthd [2,2,6,6-tetramethyl-3,5-heptanedione (enol)]", "co-reactant": "H₂ [hydrogen]", "series": ["Selective deposition: RuO₄ [ruthenium tetroxide], after each inhibitor, on two surfaces. The first is bare TiN(100), and the second is amorphous Si₃N₄ with 4.3 NH₂ and 4.3 NH per nm²"], "method": "Plane-wave PAW DFT, on periodic slabs. Learned potentials quenched any glass and proposed the poses and paths, and r²SCAN+rVV10 refined the lowest, so it gives the structures, bond lengths and charges. The other functionals' energies are single points on those structures, with hybrids only where the slab has a gap. A lower pose or path may exist, and only a few sorts of first reaction were searched. On a layer those were up to three sorts at what is left of the surface, and one attack on the inhibitor.", "known_errors": "Such calculations failed our test of whether they predict a measured selectivity. A kinetic rule, which we fixed beforehand, turned their energies into a call of growth on one surface, on the other, or with no selectivity. It was right for 22 of 50 published cases (44%), where always saying “no selectivity” is right for 25. Of the 25 selective cases it got 6 and had 3 backwards, and it called 9 of the other 25 selective. Where all the functionals agreed it was right for 19 of 38. On 24 further cases it got 11, as does that same guess. This tests the slabs, the energies and that rule together, and says nothing of any one energy's accuracy. The simpler comparisons of rates that are given here weren't tested themselves, and neither they nor the methods' agreement should be read as a forecast of whether or where a film grows. Each surface is one small, ideal patch, which is taken to stay as it is. A rate is that of the most reactive site that was found, however scarce, so a face with few such sites can seem as reactive as one with many. Steps, grain boundaries, dirt, later reactions, the precursor's decomposition in the gas and the growth of nuclei are left out, so a ratio of first steps' rates isn't a film's selectivity. This method's transition states missed our check against measurements: r²SCAN+rVV10 put 18 of 19, mostly of small molecules on silicon and metals, lower against the gas than experiments do, and was off by 0.38 eV on average (76% of their mean size, or 3.7 decades in a rate at 250 °C), and rev-vdW-DF2 by 0.30 eV (59%). A second check judged r²SCAN+rVV10's mean errors by pass marks that we fixed beforehand. Its measurements are mostly of small molecules, and its desorptions mostly of weakly bound ones, near 200 K. The 55 free-energy barriers to desorption from metals were 22% off, mostly too high, which passes, but is no better than guessing one value for all (rev-vdW-DF2 was 30% off, mostly too low, and misses). Without Au and Ag r²SCAN+rVV10's error is 32%, which would miss. The 31 on bare oxides and graphite were 18% off, which passes (rev-vdW-DF2 was 29% off, and misses). The 20 prefactors of desorption were 1.5 decades off, mostly too high, which only just passes, but is no better than guessing one value for all. The 16 free-energy barriers to a first reaction on metals were 26% off, mostly too low, which misses (rev-vdW-DF2 was 26% off, mostly too low, and misses). The 14 free-energy barriers to a layer's decomposition on metals were 51% off, mostly too high, which misses, and is no better than guessing one value for all (rev-vdW-DF2 was 50% off, and misses). The worst was four times too high, in a perfect layer that left its fragments no free site, and 3 more layers gave no value. The 10 chances that a precursor reacts at a collision were 4.2 decades off, too high in 8, which misses, and is no better than guessing one value for all (rev-vdW-DF2 was 4.0 decades off, too high in 8, and misses). About half of those references are our estimates from the dose that saturates a face, whereas the calculation is for its best site. The 12 chances that H₂ or CH₄ reacts at a collision with a metal were 1.6 decades off, too high in 12, which passes (rev-vdW-DF2 was 1.0 decades off, too high in 10, and passes). The 43 full layers' densities were 27% off, which misses. On metals the outcome was right for 42 of 43 molecules that react on heating, and 18 of 27 that leave whole, which misses. Another 5 of its slowest cases hadn't ended. No rate was checked for a precursor of Mo, Ru or Hf, on a native oxide, or for any precursor on a layer. The Si₃N₄ slab isn't in its lowest form. The values here count from the slab as it was prepared, unless they say otherwise.", "definitions": "Energies are electronic ones, in eV, with no zero-point term. A binding energy, a top and a reaction energy count from the surface and the molecule apart, and are negative where they lie lower. A reaction's top is its highest saddle, or what stands in for one, and its products may lie higher still. Its barrier is that top above the whole molecule's bound state, as it's given. No barrier was searched between that state and the gas or a path's start, so the desorption barrier is taken as the binding's size. A reaction's values are those of the site where its path was followed, and its product may lie lower at another. A table of the fastest reaction's rates takes each method's own fastest at each temperature. But on a layer each reaction's way in from the gas was followed too, and gives the top where it's the harder step. A layer's loss counts from the intact layer, with any co-reactant apart. It's that of one of the better-held molecules, so a weaker one may go sooner, and the last ones later. A method that has no value for it is given r²SCAN+rVV10's in the fates. Those and the uptakes are a freshly dosed layer's, before any co-reactant. A star marks what is bound to the surface, and ·H a molecule or ligand that has taken up a hydrogen.", "rates": {"about": "Rates are by transition-state theory, from each named method's energies on r²SCAN+rVV10's structures, with a value for each temperature. The spread is the range of the methods' logarithms. rev-vdW-DF2 and optB88-vdW are close kin, so their agreement shows little. Gases are ideal, with their translation, rigid rotation, symmetry number and spin. Calculated vibrations are r²SCAN+rVV10's harmonic ones, of the whole molecule and of the surface's light atoms that it engages. A small imaginary one counts as real, and any under 50 cm⁻¹ is raised to that. Vibrations from the clean face are r²SCAN+rVV10's harmonic ones for the same sort of state without the inhibitor, so they leave out any entropy that crowding takes. Estimated vibrations come from a rule of ours, which turns a gas's rigid motions into soft vibrations and is fitted to calculated ones, so their prefactors are only typical ones. On 919 calculated states, most of them outside that fit, it misses the free energy's thermal part by 12% on average (about 13-fold in a rate at 280 °C), and by far more with bulky ligands, so it's shifted to match a like calculated state where there is one. Every site is taken to cover 0.2 nm², to match the calculated one, to ignore its neighbours and to trap each molecule that strikes it while it's empty. Desorption follows from that by detailed balance. “At once” marks a constant over kT/h, about 10¹³ s⁻¹, where this theory fails and no spread is given. A reaction's rate is how fast an unreacted site is converted for good, if that were its only reaction. A product can fall back until its by-product leaves, or until a further step uses it up, which is assumed to take a second. Only the time that a site spends unreacted is counted, so a rate can exceed that step's. A reaction with no barrier, whose product lies below the bound molecule, is taken straight from the gas, with no wait as that molecule, so its rate is an upper limit. A layer's group that leaves as a molecule counts as lost only once it's in the gas. An H atom that splits off an arriving molecule on a metal is assumed not to return. The rate includes the wait for a molecule, so it can't exceed the collisions, and methods that all reach that limit may still differ on the barrier. Tunnelling, other conformers and a weakly bound molecule's free gliding are left out, so the spread isn't the whole error. These are single steps on an ideal face, and not rates of growth.", "celsius": [150, 250, 350], "pressures_Pa": {"inhibitor": 100, "co-reactant": 100}}, "surfaces": {"TiN(100)": {"is": "bare TiN(100)", "work_function_eV": {"r²SCAN+rVV10": 2.79}}, "Si₃N₄": {"is": "amorphous Si₃N₄ with 4.3 NH₂ and 4.3 NH per nm²", "note": "This is one patch of 1.2 nm² of one glass, whose sites differ from each other and from other patches'. Its top has tetrahedra that share an edge, which may be unusually reactive.", "slab's_band_edges_from_the_vacuum_eV": {"r²SCAN+rVV10": {"highest_filled": -4.53, "lowest_empty": -0.76}, "HSE06-D3(BJ)": {"highest_filled": -5.15, "lowest_empty": -0.75}}}}, "precursor_on_the_clean_surfaces": {"TiN(100)": {"cell": "1.16 nm², 104 atoms before the gas, 3×3 k-points and 540 eV", "doubts": ["Some of these results are doubtful; see the notes after them."], "whole_molecule": {"held_by": "4 bonds between its O and the face's Ti and 1 bond between its Ru and the face's N", "shortest_distances_Å": {"its O to the face's Ti": 1.73, "its Ru to the face's N": 1.98}, "its_most_stretched_bond": "Ru–O, by 22%", "bader_charge_of_the_bound_molecule_e": -2.63, "binding_energy_eV": {"r²SCAN+rVV10": -8.75, "rev-vdW-DF2": -7.29, "optB88-vdW": -7.72, "spread": "1.46 eV (17%)"}, "vibrations": "calculated", "desorption": {"log10_rate_constant_per_second": {"r²SCAN+rVV10": [-85.8, -66.1, -52.7], "rev-vdW-DF2": [-68.4, -51.9, -40.8], "optB88-vdW": [-73.5, -56.1, -44.3], "spread": [17.4, 14.2, 11.9]}}}, "fastest_reaction_by_r²SCAN+rVV10_at_250_C": {"equation": "RuO₄ → RuO₂* + O* + O*, in which further bonds part too", "doubts": ["Some of these results are doubtful; see the notes after them."], "sort": "scission of its Ru–O bond", "lengths_at_its_top_Å": {"Ru–O, parting": 2.93}, "bader_charge_of_the_gas's_atoms_at_its_end_e": -3.13, "reaction_energy_eV": {"r²SCAN+rVV10": -7.85, "rev-vdW-DF2": -6.43, "optB88-vdW": -6.95, "spread": "1.42 eV (18%)"}, "vibrations": "calculated", "notes_on_the_results": {"doubts": ["By r²SCAN+rVV10 at 250 °C its product mostly falls back, so its rate rests on the assumed further step, and would be higher if that is quicker.", "One of its bonds parts where no saddle was located, so its saddle is that of another stage.", "Bonds other than its own changed too, and the energies include that."]}}, "notes_on_the_results": {"doubts": ["The bound molecule has a bond far longer than in the gas (Ru–O, by 22%), so it's only loosely called whole."]}}, "Si₃N₄": {"cell": "1.16 nm², 105 atoms before the gas, 1×1 k-points and 540 eV", "doubts": ["Some of these results are doubtful; see the notes after them."], "whole_molecule": {"held_by": "2 bonds between its O and the face's Si and 2 bonds between its Ru and the face's N", "shortest_distances_Å": {"its O to the face's Si": 1.71, "its Ru to the face's N": 2.25}, "its_most_stretched_bond": "Ru–O, by 12%", "bader_charge_of_the_bound_molecule_e": -1.37, "binding_energy_eV": {"r²SCAN+rVV10": -1.02, "rev-vdW-DF2": -0.7, "optB88-vdW": -0.89, "HSE06-D3(BJ)": -0.78, "spread": "0.32 eV (31%)"}, "vibrations": "calculated", "desorption": {"log10_rate_constant_per_second": {"r²SCAN+rVV10": [9.0, 10.4], "rev-vdW-DF2": [10.8, 12.2], "optB88-vdW": [8.5, 10.3, 11.5], "HSE06-D3(BJ)": [9.8, 11.4, 12.4]}}}, "fastest_reaction_by_r²SCAN+rVV10_at_250_C": {"equation": "RuO₄ → RuO₄*, with new covalent bonds", "doubts": ["Some of these results are doubtful; see the notes after them."], "sort": "a reaction in which the face's Si–N bond parts", "lengths_at_its_top_Å": {"Si–N, parting": 2.58, "O–N, forming": 2.94, "O–Si, forming": 3.66}, "bader_charge_of_the_gas's_atoms_at_its_end_e": -1.26, "reaction_energy_eV": {"r²SCAN+rVV10": -1.44, "rev-vdW-DF2": -0.91, "optB88-vdW": -1.12, "HSE06-D3(BJ)": -1.99, "spread": "1.08 eV (75%)"}, "vibrations": "calculated and estimated", "notes_on_the_results": {"doubts": ["Its top has no imaginary vibration among the atoms that were moved, so it's very flat, or needs more of the face to move.", "Its reaction energy is that of a lower form of the product, to which no way was calculated."]}}, "other_reactions": [{"equation": "N–H* + RuO₄ → N–RuO₃(OH)*", "doubts": ["Some of these results are doubtful; see the notes after them."], "r²SCAN+rVV10": {"reaction_energy_eV": -0.33}, "notes_on_the_results": {"doubts": ["At 250 °C its product mostly falls back.", "The total spin changes on its way, and that crossing wasn't calculated.", "A path with a saddle 0.94 eV lower was passed over, for its poorer product or its other stages."]}}], "notes_on_the_results": {"doubts": ["In r²SCAN+rVV10 both the bound molecule and the face have gained spin, so an electron has probably moved between them, and the binding includes that.", "D3's coefficients for Ru switch near these structures, by a step of about 0.11 eV for each such atom, so HSE06-D3(BJ)'s values are less sure.", "The program warned of the electronic state or energy of the bound molecule (changed order)."]}}}, "inhibitor_on_the_clean_surfaces": {"TiN(100)": {"cell": "1.78 nm², 160 atoms before the gas, 3×3 k-points and 540 eV", "whole_molecule": {"held_by": "2 bonds between its O and the face's Ti and 1 bond between its C and the face's Ti", "shortest_distances_Å": {"its O to the face's Ti": 2.01, "its C to the face's Ti": 2.3}, "its_most_stretched_bond": "C–O, by 14%", "bader_charge_of_the_bound_molecule_e": -1.24, "binding_energy_eV": {"r²SCAN+rVV10": -2.37, "rev-vdW-DF2": -1.81, "optB88-vdW": -2.16, "spread": "0.56 eV (24%)"}, "vibrations": "calculated", "desorption": {"log10_prefactor_per_second_at_250_C": 19.7, "log10_rate_constant_per_second": {"r²SCAN+rVV10": [-8.2, -2.8, 0.8], "rev-vdW-DF2": [-1.5, 2.6, 5.3], "optB88-vdW": [-5.7, -0.8, 2.5], "spread": [6.7, 5.4, 4.5]}}}, "fastest_reaction_by_r²SCAN+rVV10_at_250_C": {"equation": "Hthd → thd* + H*, by O–H scission, with the H going to the face's N", "doubts": ["Some of these results are doubtful; see the notes after them."], "sort": "scission of its O–H bond at the face's N", "lengths_at_its_top_Å": {"O–H, parting": 1.15, "H–N, forming": 1.41}, "bader_charge_of_the_gas's_atoms_at_its_end_e": -0.51, "reaction_energy_eV": {"r²SCAN+rVV10": -2.04, "rev-vdW-DF2": -1.64, "optB88-vdW": -1.94, "spread": "0.40 eV (20%)"}, "vibrations": "calculated", "log10_prefactor_per_second_at_250_C": 14.4, "notes_on_the_results": {"doubts": ["By r²SCAN+rVV10 at 250 °C its H could return within a second, so its rate holds only if that H is carried off."]}}, "other_reactions": [{"equation": "Hthd → C₁₁H₁₉O₂* + H*, by C–H scission, with the H going to the face's N", "r²SCAN+rVV10": {"reaction_energy_eV": -0.36}, "notes_on_the_results": {"doubts": ["At 250 °C its product mostly falls back."]}}]}, "Si₃N₄": {"cell": "2.33 nm², 210 atoms before the gas, 1×1 k-points and 540 eV", "whole_molecule": {"held_by": "1 hydrogen bond between its O and the face's H", "shortest_distances_Å": {"its O to the face's H": 2.29}, "bader_charge_of_the_bound_molecule_e": 0.0, "binding_energy_eV": {"r²SCAN+rVV10": -0.86, "rev-vdW-DF2": -0.73, "optB88-vdW": -1.03, "HSE06-D3(BJ)": -0.88, "ωB97M-V": -0.98, "spread": "0.30 eV (35%)"}, "vibrations": "calculated", "desorption": {"log10_prefactor_per_second_at_250_C": 18.0, "log10_rate_constant_per_second": {"r²SCAN+rVV10": [9.2, 10.9, 12.0], "rev-vdW-DF2": [10.8, 12.2], "optB88-vdW": [7.2, 9.2, 10.6], "HSE06-D3(BJ)": [8.9, 10.7, 11.8], "ωB97M-V": [7.7, 9.7, 11.0]}}}, "fastest_reaction_by_r²SCAN+rVV10_at_250_C": {"equation": "NH₂* + Hthd → thd* + NH₃", "doubts": ["Some of these results are doubtful; see the notes after them."], "sort": "condensation of its O–H with the face's N–H group", "lengths_at_its_top_Å": {"O–H, parting": 3.07, "H–N, forming": 1.05, "Si–O, forming": 2.1}, "reaction_energy_with_the_by_product_in_the_gas_eV": {"r²SCAN+rVV10": -0.44, "rev-vdW-DF2": -0.34, "optB88-vdW": -0.61, "HSE06-D3(BJ)": -0.54, "ωB97M-V": -0.63, "spread": "0.29 eV (66%)"}, "vibrations": "calculated", "log10_prefactor_per_second_at_250_C": 11.7, "notes_on_the_results": {"doubts": ["Its saddle is that of one stage of the reaction, and wasn't joined to the reactants and the product, so a higher one may lie on the way."]}}, "other_reactions": [{"equation": "Hthd → thd* + H*, by O–H scission, opening one of the face's Si–N bonds", "r²SCAN+rVV10": {"reaction_energy_eV": -0.59}, "notes_on_the_results": {"doubts": ["At 250 °C its product mostly falls back."]}}]}}, "inhibitor_layers": {"TiN(100)": {"form": "a layer of C₁₁H₁₉O₂ from Hthd, held by O–Ti bonds (Hthd → C₁₁H₁₉O₂* + ½ H₂)", "molecules_in_the_cell": 3, "molecules_per_nm2": 1.7, "height_Å": 5.9, "bonds_to_the_face": {"O–Ti": {"for_each_molecule": 2.0, "mean_Å": 1.97}}, "share_of_the_face_hidden_from_above": 0.86, "widest_opening_from_above_Å": 2.7, "widest_opening_with_one_missing_Å": 4.3, "energy_of_adding_the_first_eV": {"r²SCAN+rVV10": -2.57, "rev-vdW-DF2": -2.17, "optB88-vdW": -2.51, "spread": "0.40 eV (16%)"}, "loss_by_H₂": {"equation": "C₁₁H₁₉O₂* + H₂ → Hthd + H*", "doubts": ["Its top is the highest structure on the lowest way through all that DFT's search calculated, and may be no true saddle.", "Some of these results are doubtful; see the notes after them."], "note": "In r²SCAN+rVV10 its top is crossed far faster than this, and the rate is set by the escape of what leaves.", "reaction_energy_with_the_by_product_adsorbed_eV": {"r²SCAN+rVV10": 1.21, "rev-vdW-DF2": 1.29, "optB88-vdW": 1.33, "spread": "0.12 eV (10%)"}, "reaction_energy_with_the_by_product_in_the_gas_eV": {"r²SCAN+rVV10": 2.76, "rev-vdW-DF2": 2.46, "optB88-vdW": 2.97, "spread": "0.51 eV (18%)"}, "vibrations": "calculated and estimated", "log10_rate_per_molecule_per_second": {"r²SCAN+rVV10": [-23.2, -16.9, -12.6], "rev-vdW-DF2": [-19.7, -14.0, -10.2], "optB88-vdW": [-25.8, -18.9, -14.4], "spread": [6.1, 4.9, 4.2]}, "notes_on_the_results": {"doubts": ["An approximate top stands in for its transition state, so its rate is rough.", "Its top has no imaginary vibration among the atoms that were moved, so it's very flat, or needs more of the face to move."]}}}, "Si₃N₄": {"form": "a layer of C₁₁H₁₉O₂ from Hthd, held by O–Si bonds, in place of some of the face's NH₂ (Hthd + NH₂* → C₁₁H₁₉O₂* + NH₃)", "molecules_in_the_cell": 2, "molecules_per_nm2": 1.7, "height_Å": 5.0, "bonds_to_the_face": {"O–Si": {"for_each_molecule": 1.0, "mean_Å": 1.68}}, "hydrogen_bonds": {"the face's N–H to its O": {"for_each_molecule": 2.0, "mean_Å": 2.08}}, "share_of_the_face_hidden_from_above": 0.9, "widest_opening_from_above_Å": 1.4, "widest_opening_with_one_missing_Å": 5.1, "face's_protons_left_in_the_cell": {"N–H": 11}, "energy_of_adding_the_first_eV": {"r²SCAN+rVV10": -0.5, "rev-vdW-DF2": -0.41, "optB88-vdW": -0.69, "HSE06-D3(BJ)": -0.6, "ωB97M-V": -0.7, "spread": "0.29 eV (58%)"}, "loss_by_heat": {"equation": "C₁₁H₁₉O₂* + H* → Hthd", "doubts": ["Some of these results are doubtful; see the notes after them."], "reaction_energy_with_the_by_product_in_the_gas_eV": {"r²SCAN+rVV10": 3.96, "rev-vdW-DF2": 3.6, "optB88-vdW": 4.15, "HSE06-D3(BJ)": 4.0, "ωB97M-V": 4.27, "spread": "0.67 eV (17%)"}, "vibrations": "calculated", "log10_rate_per_molecule_per_second": {"r²SCAN+rVV10": [-26.9, -18.2, -12.3], "rev-vdW-DF2": [-22.7, -14.8, -9.4], "optB88-vdW": [-29.2, -20.0], "HSE06-D3(BJ)": [-27.4, -18.5, -12.6], "ωB97M-V": [-30.6, -21.2, -14.8]}, "notes_on_the_results": {"doubts": ["Its energy rises all the way to its products, with no transition state.", "On its path the molecule comes near its periodic image, so the values include that contact."]}}, "loss_by_H₂": {"equation": "C₁₁H₁₉O₂* + H₂ → Hthd + H*", "doubts": ["Some of these results are doubtful; see the notes after them."], "reaction_energy_with_the_by_product_in_the_gas_eV": {"rev-vdW-DF2": 0.99, "optB88-vdW": 1.49, "HSE06-D3(BJ)": 1.09, "ωB97M-V": 1.37}, "vibrations": "calculated", "log10_rate_per_molecule_per_second": {"r²SCAN+rVV10": [-20.7, -16.2], "rev-vdW-DF2": [-20.1, -15.7, -12.7], "optB88-vdW": [-21.0, -16.4, -13.3], "HSE06-D3(BJ)": [-20.7, -16.1, -13.0], "ωB97M-V": [-22.7, -17.8, -14.5]}, "notes_on_the_results": {"doubts": ["On its path the molecule comes near its periodic image, so the values include that contact.", "This is of H₂'s binding. No bound state of the whole molecule was found."]}}, "notes_on_the_results": {"doubts": ["By r²SCAN+rVV10 this form wouldn't be taken up in 100 s at 100 Pa and then stay for a second, between 100 and 300 °C, so the layer may not form."]}}}, "precursor_on_a_full_layer": {"TiN(100)": {"cell": "1.78 nm², with 256 atoms in the slab and its layer, 2×2 k-points and a cutoff of 540 eV", "not_searched": ["No further reaction was searched, since in the learned potential the precursor reacts freely with the face itself."], "whole_molecule": {"held_by": "bonding of its O to the face's Ti", "shortest_distances_Å": {"its O to the face's Ti": 1.77}, "height_of_its_Ru_above_the_undisturbed_layer's_highest_heavy_atom_Å": -2.6, "bader_charge_of_the_bound_molecule_e": -2.09, "binding_energy_eV": {"r²SCAN+rVV10": -6.86, "rev-vdW-DF2": -5.6, "optB88-vdW": -6.11, "spread": "1.26 eV (18%)"}, "vibrations": "estimated", "desorption": {"log10_prefactor_per_second_at_250_C": 17.8, "log10_rate_constant_per_second": {"r²SCAN+rVV10": [-63.7, -48.1, -37.5], "rev-vdW-DF2": [-48.6, -35.9, -27.3], "optB88-vdW": [-54.7, -40.8, -31.4], "spread": [15.1, 12.2, 10.2]}}}, "fastest_reaction_by_r²SCAN+rVV10_at_250_C": {"equation": "RuO₄ → RuO₃* + O*", "doubts": ["Some of these results are doubtful; see the notes after them."], "sort": "scission of its Ru–O bond", "reaction_energy_eV": {"r²SCAN+rVV10": -8.89, "rev-vdW-DF2": -7.33, "optB88-vdW": -7.84, "spread": "1.56 eV (18%)"}, "vibrations": "from the clean face and estimated", "notes_on_the_results": {"doubts": ["A constrained structure stands in for its transition state, so its rate is rough.", "No top was located before its product, and none is given. A constrained structure beyond that product stands in for one in its rates, which would be about the same without it.", "Other bonds changed too, or an inhibitor was pushed up, and the energies include that."]}}, "other_reactions": [{"equation": "RuO₄ → its products* (Ru–O parted)", "doubts": ["Some of these results are doubtful; see the notes after them."], "r²SCAN+rVV10": {"reaction_energy_eV": -8.89}, "notes_on_the_results": {"doubts": ["No barrier was found.", "That nothing hinders its way from the gas is the learned potential's finding alone."]}}]}, "Si₃N₄": {"note": "These take the layer as given, though r²SCAN+rVV10 doesn't show it to stay at 150 or 250 or 350 °C.", "cell": "1.16 nm², with 163 atoms in the slab and its layer, 1×1 k-points and a cutoff of 540 eV", "not_searched": ["The clean face's reaction N–H* + RuO₄ → N–RuO₃(OH)* wasn't searched here."], "whole_molecule": {"held_by": "no bond or hydrogen bond, going by distances", "shortest_distances_Å": {"its O to an inhibitor's H": 2.48}, "height_of_its_Ru_above_the_undisturbed_layer's_highest_heavy_atom_Å": 0.9, "bader_charge_of_the_bound_molecule_e": -0.27, "binding_energy_eV": {"r²SCAN+rVV10": -0.55, "rev-vdW-DF2": -0.5, "optB88-vdW": -0.66, "HSE06-D3(BJ)": -0.38, "spread": "0.28 eV (51%)"}, "vibrations": "estimated", "desorption": {"log10_prefactor_per_second_at_250_C": 15.4, "log10_rate_constant_per_second": {"r²SCAN+rVV10": [10.2, 11.2, 11.9], "rev-vdW-DF2": [10.8, 11.7, 12.3], "optB88-vdW": [8.8, 10.1, 10.9], "HSE06-D3(BJ)": [12.2, 12.8, "at once"], "spread": [3.4, 2.7, null]}}}, "fastest_reaction_by_r²SCAN+rVV10_at_250_C": {"equation": "[C₁₁H₁₉O₂]* + RuO₄ → [C₁₁H₁₉O₂]O₂RuO₂*, where the inhibitor's group is in square brackets", "doubts": ["Some of these results are doubtful; see the notes after them."], "sort": "an attack across one of the inhibitor's π bonds", "lengths_at_its_top_Å": {"C–O, forming": 2.1}, "reaction_energy_eV": {"r²SCAN+rVV10": -0.77, "rev-vdW-DF2": -0.35, "optB88-vdW": -0.49, "HSE06-D3(BJ)": -1.4, "spread": "1.05 eV (136%)"}, "vibrations": "calculated and estimated", "log10_prefactor_per_second_at_250_C": 11.1, "notes_on_the_results": {"doubts": ["By r²SCAN+rVV10 at 250 °C its product mostly falls back, so its rate rests on the assumed further step, and would be higher if that is quicker."]}}}}, "precursor_on_a_layer_with_one_molecule_missing": {"TiN(100)": {"cell": "1.78 nm², with 224 atoms in the slab and its layer, 2×2 k-points and a cutoff of 540 eV", "not_searched": ["No further reaction was searched, since in the learned potential the precursor reacts freely with the face itself."], "whole_molecule": "No adsorbed state in which it stays whole is given.", "other_reactions": [{"equation": "RuO₄ → its products* (Ru–O parted)", "doubts": ["Some of these results are doubtful; see the notes after them."], "r²SCAN+rVV10": {"reaction_energy_eV": -9.04}, "notes_on_the_results": {"doubts": ["No barrier was found.", "That nothing hinders its way from the gas is the learned potential's finding alone."]}}], "notes_on_the_results": {"doubts": ["No sound bound state of the whole precursor was found, but a pose reacted as DFT relaxed it."]}}, "Si₃N₄": {"note": "These take the layer as given, though r²SCAN+rVV10 doesn't show it to stay at 150 or 250 or 350 °C.", "cell": "1.16 nm², with 134 atoms in the slab and its layer, 1×1 k-points and a cutoff of 540 eV", "not_searched": ["The clean face's reaction N–H* + RuO₄ → N–RuO₃(OH)* wasn't searched here."], "whole_molecule": {"held_by": "no bond or hydrogen bond, going by distances", "shortest_distances_Å": {"its O to the face's Si": 3.13}, "height_of_its_Ru_above_the_undisturbed_layer's_highest_heavy_atom_Å": -2.9, "bader_charge_of_the_bound_molecule_e": -0.28, "binding_energy_eV": {"r²SCAN+rVV10": -0.78, "rev-vdW-DF2": -0.67, "optB88-vdW": -0.89, "HSE06-D3(BJ)": -0.72, "spread": "0.22 eV (28%)"}, "vibrations": "estimated", "desorption": {"log10_prefactor_per_second_at_250_C": 15.4, "log10_rate_constant_per_second": {"r²SCAN+rVV10": [7.4, 8.9], "rev-vdW-DF2": [8.8, 10.1, 10.9], "optB88-vdW": [6.1, 7.9, 9.1], "HSE06-D3(BJ)": [8.2, 9.6, 10.5]}}}, "fastest_reaction_by_r²SCAN+rVV10_at_250_C": {"equation": "[C₁₁H₁₉O₂]* + RuO₄ → [C₁₁H₁₉O₂]O₂RuO₂*, where the inhibitor's group is in square brackets", "doubts": ["Some of these results are doubtful; see the notes after them."], "sort": "an attack across one of the inhibitor's π bonds", "lengths_at_its_top_Å": {"C–O, forming": 2.05}, "reaction_energy_eV": {"r²SCAN+rVV10": -1.49, "rev-vdW-DF2": -1.14, "optB88-vdW": -1.24, "HSE06-D3(BJ)": -2.17, "spread": "1.03 eV (69%)"}, "vibrations": "calculated and estimated", "log10_prefactor_per_second_at_250_C": 12.0, "notes_on_the_results": {"doubts": ["By r²SCAN+rVV10 at 250 °C its product mostly falls back, so its rate rests on the assumed further step, and would be higher if that is quicker.", "The search met a form of the layer that lies 0.19 eV below the one that it was given, and its energies count from that."]}}, "notes_on_the_results": {"doubts": ["The search met a form of the layer that lies 0.19 eV below the one that it was given, and its energies count from that."]}}}, "comparison": {"about": "These are calculated steps on ideal slabs, and no forecast of whether or where a film grows, even where the methods agree. A rule that we built on such steps called 22 of 50 published cases of selective deposition rightly (44%), where always saying “no selectivity” gets 25. What follows comes from the same states as the rates above. The precursor's uptake is how often an empty site gains it for at least a second. Where the bound molecule stays that long, every collision is assumed to count, less any that a calculated saddle before that state turns back. Otherwise it's the collisions times the chance of its likeliest reaction that leaves its central atom there. It has a range where a product can fall back or carry that atom off, or where the whole molecule, if it ignored its neighbours, would fill most sites but leaves within a second, as the further step that uses that state up takes a second or no time. Where r²SCAN+rVV10 has a by-product leave within that second, its calculated exit is the further step, and gives no range. By our own criterion the inhibitor stays where a lone molecule takes the layer's form within 100 s at 100 Pa, and then can't return to the gas within a second. A form that loses an H to a metal, or an acidic one to a bare metallic nitride's N or a metal's adsorbed O (whose hop to the metal is assumed), stays instead unless it's over 0.2 eV uphill in free energy, with that H adsorbed or gone as H₂ at 0.1 Pa, and always where we lack the H's energy. The layer is then taken to be complete, unless heat removes one of its molecules, or takes one over the top of a scission on a metal (other than a β hydrogen's), within a second, which may only thin it, and the precursor then has no rate. Nor has it where a form that wouldn't last crosses such a top, or loses one of two fragments other than H, sooner than it returns to the gas. Otherwise, where no form stays the surface is taken to be clean, though a few molecules may still break there, and where only another form does, whose layer wasn't calculated, the precursor has no rate. A layer is full by our own cut-off on what a further molecule gains, and a missing molecule's site is as it was before the inhibitor came. Further bonds, cross-links and reactions of a molecule's leftover ligands are left out, and only a few sorts of loss were searched. A form that has given off a by-product is assumed not to return, though on a hydroxylated oxide it might, by taking a neighbouring OH's proton.", "the_inhibitor's_fate": {"TiN(100)": {"note": "These leave out its decomposition, which has no calculated rate.", "r²SCAN+rVV10": ["stays unless it decomposes", "stays unless it decomposes", "stays unless it decomposes"], "rev-vdW-DF2": ["stays unless it decomposes", "stays unless it decomposes", "stays unless it decomposes"], "optB88-vdW": ["stays unless it decomposes", "stays unless it decomposes", "stays unless it decomposes"]}, "Si₃N₄": {"r²SCAN+rVV10": ["reacts too slowly to stay", "reacts too slowly to stay", "reacts too slowly to stay"], "rev-vdW-DF2": ["reacts too slowly to stay", "reacts too slowly to stay", "reacts too slowly to stay"], "HSE06-D3(BJ)": ["reacts too slowly to stay", "reacts too slowly to stay", "reacts too slowly to stay"], "ωB97M-V": ["reacts too slowly to stay", "reacts too slowly to stay", "reacts too slowly to stay"]}}, "log10_of_the_precursor's_uptake_on_TiN(100)_over_that_on_Si₃N₄": {"without the inhibitor": {"r²SCAN+rVV10": ["7.5 to 10.4", "6.9 to 9.2", "6.4 to 8.4"], "rev-vdW-DF2": [9.0, "7.8 to 10.1"], "optB88-vdW": [7.9, 7.3, "6.7 to 8.4"]}}, "at_250_C": {"without the inhibitor": "By r²SCAN+rVV10, on TiN(100) the precursor binds by 8.8 eV and stays, and is assumed to be taken up at every collision, which is an upper limit, as any barrier on its way in is left out. On TiN(100) its bound state already has a bond far longer than in the gas, and so is partly reacted. On Si₃N₄ the precursor is taken up by reacting (RuO₄ → RuO₄*, with new covalent bonds), at about 10^-5 s⁻¹, or at about 10^-3 s⁻¹ if the product of another path (N–H* + RuO₄ → N–RuO₃(OH)*), which can fall back, is used up at once. Its calculated uptake is at least tenfold faster on TiN(100) by all 3 methods."}}, "run_times": {"about": "Measured hours of all the calculations that this pair draws on, most of which other records share. A card is a GPU.", "programs": ["dft", "dft", "PET-MAD-S 1.6.0", "dft-python", "simple-dftd3 1.7"], "r²SCAN+rVV10": {"core_hours": 4400.14}, "rev-vdW-DF2": {"core_hours": 251.14}, "optB88-vdW": {"core_hours": 217.82}, "HSE06-D3(BJ)": {"core_hours": 67.06, "card_hours": 0.12}, "ωB97M-V": {"core_hours": 179.43, "card_hours": 0.14}, "searches, and other runs": {"core_hours": 985.81, "card_hours": 0.26}}}